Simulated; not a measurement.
{"step": "BBB* → B2* + B*", "face": "θ-CuAl₂(001)", "about": "Part of a survey of atoms and small clusters of C, B, Si and P, some with N or O, which a precursor or co-reactant might leave in the thermal atomic layer deposition of CuAl2 on itself. The slab was cut from the crystal at rev-vdW-DF2's lattice (a = 6.044, c = 4.870 Å), and is 7.1 Å thick, with its lowest 55% of atoms held and Al outermost. In rev-vdW-DF2 it had the lowest surface energy of 29 endings of 9 low-index faces that aren't polar, each in its smallest cell, at chemical potentials midway between those of the film's equilibria with its two neighbouring solids. In rev-vdW-DF2's tests of this slab with Cl, CO and an adatom, a finer k-mesh than the energies' moved an energy of adsorption by up to 0.07 eV (5.8%), a wider cell (where the site was the same) by 0.02 eV (1.8%), and more held layers by 0.10 eV (8.0%), where the percentages are of those energies' mean size. The film is taken to be this form of the crystal, though it may grow in another, or be amorphous.", "method": "Plane-wave PAW DFT in our DFT code. rev-vdW-DF2 made the structures and vibrations, from starts that learned potentials proposed, and r²SCAN+rVV10, optB88-vdW and RPBE are single points on those structures. optB88-vdW is close kin to rev-vdW-DF2, so their agreement shows little, and RPBE has no dispersion, so it binds large fragments too weakly. A star marks what is adsorbed. Each fragment is alone in its cell on a clean face, where a film that grows is crowded and rough. Energies are electronic, with no zero-point energy unless they say so. The slab is Al64Cu24, with its lowest 48 atoms held, in a cell of 1.46 nm² by 22.5 Å, with a dipole correction. Its k-mesh is 3×3 for structures and 3×3 for energies, which are extrapolated from a Gaussian smearing of 0.2 eV. Each energy had a search for lower electronic states. rev-vdW-DF2's also tested for a magnet, and the other methods have spin only where it found one. Wavenumbers are with the slab held still, so by the reduced mass the stretch of a bond to one of its atoms is too low, by up to about half where that atom is much the lighter. Reactants and products are each at their lowest found, and apart, from runs that aren't among those timed here. Atoms count as bonded within 1.22 times the sum of their covalent radii plus 0.1 Å, and hollows of different stacking aren't told apart.", "search": "The learned potential PET-MAD began 18 scans and 40 guesses with the bonds half made, and refined the lowest, which it also tried at 24 other places. Another learned potential climbed from 32 copies of the lowest tops. DFT tried 3 of the lowest paths, and a lower one may exist. Moves between sites and conformers are taken to be faster than the step. One calculator jumped between all these structures, which is the likely cause of any warning on its trajectory's energy.", "known_errors": ["Against 15 barriers of small molecules on Ru, Rh, Ir and NiAl, derived from measurements (three are those of functionals that match molecular beams, one of them RPBE), the mean absolute error was 0.41 eV (46% of the mean size) in rev-vdW-DF2, 0.50 (55%) in r²SCAN+rVV10, 0.35 (39%) in optB88-vdW and 0.16 (18%) in RPBE. On average rev-vdW-DF2 put the 7 from the gas 0.56 eV (77%) too low, the 5 splittings on the surface 0.29 eV (31%) too low and the 3 recombinations 0.28 eV (22%) too high. In rev-vdW-DF2, 29 differences between them of over 0.2 eV (0.87 on average) were 58% off, and 86% had the right sign. So rev-vdW-DF2 missed our pass mark (0.2 eV and 25%, with differences under 50% off and 85% right in sign). RPBE met it. Trends between faces are barely tested. No measured case had a halogen, a precursor or a large ligand, or was on Mo or a silicide.", "No measured case had B, Si, P, a bare cluster or a C–C scission, and the error in an energy of formation grows with each atom.", "A random 162 steps were searched again on PET-MAD alone, about three times as hard and from another seed. In rev-vdW-DF2 its top was over 0.1 eV lower (about 14% of a typical barrier) in 24, and that much higher in 11. Only 10 of the lower ones were converged saddles that lead to the products, and those were at most 0.5 eV lower.", "As a test of the program alone, VASP made r²SCAN+rVV10 single points on the same structures for 1099 steps of smaller fragments without spin. Its barriers differed from our DFT code's by a mean 0.004 eV (0.6% of their mean size), and by at most 0.03."], "outcome": "The top is a saddle that was converged on DFT's forces, with a negative curvature along its mode. DFT relaxations from its two sides gave the structures before and after it. Those could stop at 0.05 eV/Å, so either may be a shelf and no true minimum.", "top_above_the_reactants_eV": {"rev-vdW-DF2": 0.74, "r²SCAN+rVV10": 0.83, "optB88-vdW": 0.69, "RPBE": 0.64, "range": "0.19 eV, 26% of their mean size (0.14 eV without RPBE)"}, "reaction_energy_eV": {"rev-vdW-DF2": 0.21, "r²SCAN+rVV10": 0.29, "optB88-vdW": 0.13, "RPBE": 0.03, "range": "0.26 eV, 158% of their mean size (0.16 eV without RPBE)", "signs": "too near zero to tell"}, "rates": {"about": "By transition-state theory, at kT/h over the highest in free energy of the top and the two sides, with no tunnelling, diffusion or count of equivalent paths. Where two fragments meet, a constant is per site, and is to be multiplied by both coverages. The adsorbate's atoms vibrate harmonically on a rigid slab, with imaginary modes and those under 50 cm⁻¹ raised to that, which understates the entropy of what is loosely bound.", "°C": [200, 300, 400], "forward": {"rev-vdW-DF2_zero_point_change_to_the_top_eV": -0.04, "rev-vdW-DF2_prefactor_over_the_top_at_300_°C_per_s": "5.8e+12", "log10_rate_constant_per_s": {"rev-vdW-DF2": [5.2, 6.6, 7.5], "r²SCAN+rVV10": [4.2, 5.8, 6.8], "optB88-vdW": [5.7, 7.0, 7.9], "RPBE": [6.3, 7.5, 8.3], "range": [2.1, 1.7, 1.5], "range_without_RPBE": [1.5, 1.2, 1.1]}}, "backward": {"rev-vdW-DF2_zero_point_change_to_the_top_eV": -0.03, "rev-vdW-DF2_prefactor_over_the_top_at_300_°C_per_s": "7.7e+12", "log10_rate_constant_per_s": {"rev-vdW-DF2": [7.5, 8.5, 9.1], "r²SCAN+rVV10": [7.3, 8.3, 9.0], "optB88-vdW": [7.2, 8.2, 8.9], "RPBE": [6.7, 7.8, 8.6], "range": [0.8, 0.7, 0.5], "range_without_RPBE": [0.3, 0.3, 0.2]}}}, "in_rev-vdW-DF2": {"apart": {"BBB*": "B to 3 Al; B to 2 Al; B to 4 Al and 1 Cu", "B*": "B to 4 Al and 1 Cu", "B2*": "B to 3 Al (×2)"}, "along_the_path": {"before": {"eV_against_the_top_on_the_structures_mesh": -0.74, "parting_B1–B2_Å": 1.65, "bonded": "B to 4 Al and 1 Cu; B to 2 Al; B to 3 Al"}, "top": {"eV_against_the_top_on_the_structures_mesh": 0.0, "parting_B1–B2_Å": 2.65, "bonded": "B to 4 Al and 1 Cu; B to 3 Al (×2)"}, "after": {"eV_against_the_top_on_the_structures_mesh": -0.05, "parting_B1–B2_Å": 3.11, "bonded": "B to 4 Al and 1 Cu; B to 3 Al (×2)"}}, "at_the_top": {"bonds_to_the_slab_Å": {"B1–Cu(s)": [2.03], "B1–Al(s)": [2.15, 2.15, 2.22, 2.26], "B2–Al(s)": [2.12, 2.24, 2.24], "B3–Al(s)": [2.1, 2.18, 2.2]}, "own_bonds_Å": {"B2–B3": 1.55}, "bader_charge_e": -4.72, "bader_charges_e": {"B1": -2.07, "B2": -1.3, "B3": -1.35}, "work_function_eV": {"clean": 4.06, "with_it": 4.48}, "d_band_centre_of_the_bonded_atoms_when_clean_eV": -3.8, "largest_move_of_a_slab_atom_Å": 0.68, "wavenumbers_cm-1": "284 374 386 409 446 450 474 511 1155", "structure_Å": "B1 0.00 0.00 0.88; B2 -0.63 -2.46 1.62; B3 0.45 -3.58 1.56; Cu(s) -0.13 -0.17 -1.13; Al(s) -1.92 -1.14 0.59; Al(s) -1.11 1.76 0.34; Al(s) 1.16 -1.83 0.42; Al(s) 1.83 0.99 0.34; Al(s) -1.10 -4.04 0.10; Al(s) 1.72 -4.85 0.47"}}, "doubts": ["Some of these results are doubtful; see the notes after them."], "notes_on_the_results": {"doubts": ["On a rigid slab the saddle has no imaginary mode, so its lowest one is left out of the rates."]}, "run_times": ["a search for a fragment's poses with the learned potential PET-MAD (91 atoms): 393 s on 16 vCPUs (Intel Xeon).", "a search for a step's saddles with the learned potential PET-MAD (91 atoms): 843 s on 16 vCPUs (Intel Xeon).", "rev-vdW-DF2 search for a saddle and its ends in our DFT code, with the learned potential PET-MAD choosing the steps (91 atoms): 2,047 s on 16 vCPUs (AMD EPYC).", "rev-vdW-DF2 relaxation of a slab in our DFT code (88 atoms): 45 s on 16 vCPUs (AMD EPYC).", "rev-vdW-DF2 single point on a slab in our DFT code, with a search for lower electronic states, 3 runs (88 to 91 atoms): 23 to 221 s each on 16 vCPUs (AMD EPYC).", "r²SCAN+rVV10 single point on a slab in our DFT code, with a search for lower electronic states, 2 runs (88 to 91 atoms): 96 to 206 s each on 16 vCPUs (AMD EPYC, Intel Xeon).", "optB88-vdW single point on a slab in our DFT code, with a search for lower electronic states, 2 runs (88 to 91 atoms): 29 to 35 s each on 16 vCPUs (AMD EPYC).", "RPBE single point on a slab in our DFT code, with a search for lower electronic states, 2 runs (88 to 91 atoms): 28 to 67 s each on 16 vCPUs (AMD EPYC, Intel Xeon).", "searches for saddles and their ends with a learned potential, and not DFT (91 atoms): 19 s on one shared H100.", "rev-vdW-DF2 force constants of an adsorbate by finite differences in our DFT code (91 atoms): 1,165 s on 16 vCPUs (Intel Xeon)."]}